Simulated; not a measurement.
{"formula": "SrPa2S6", "space_group": "P-31m", "property": "band gap", "method": {"name": "HSE06, without phonons or spin–orbit coupling, but for the values that name the coupling", "program": "dft", "known_error": "In our three tests on gaps that end in an empty f level, HSE06 without spin–orbit coupling lay 0 to 1.1 eV above the measured optical gap."}, "notes": ["The change that spin–orbit coupling makes to the gap is from HSE06 made self-consistent with it.", "The remaining notes are on the crystal's structure and ground state.", "Few compounds of Pa have been made, so a missing competing phase is likelier than usual."], "structure": {"cell": {"a": 6.957, "c": 6.093}, "sites": [["Sr", "1a", 0, 0, 0], ["Pa", "2d", "1/3", "2/3", 0.5], ["S", "6k", 0.3682, 0, 0.2633]], "relaxed_in": "r²SCAN+rVV10", "starting_structure": "a calculated one from the Alexandria database"}, "values": {"band_gap_eV": 2.92, "gap_type": "indirect", "valence_top_at": "A", "conduction_bottom_at": "Γ", "least_direct_gap_eV": 2.96, "least_direct_gap_at": "Γ", "band_gap_with_spin_orbit_eV": 2.78, "gap_type_with_spin_orbit": "direct, or nearly so", "least_direct_gap_with_spin_orbit_eV": 2.78}, "ground_state": {"method": "r²SCAN+rVV10", "program": "dft", "energy_above_hull_meV_per_atom": 17, "band_gap_eV": 2.1, "band_gap_with_spin_orbit_eV": 1.92, "magnetic_order": "none"}, "run_times": {"this_property": ["HSE06 single point with band energies, 2 runs (9 atoms): 27 s (3×3×3 k-mesh, bands at 2 k-points) and 42 s (4×4×4 k-mesh, bands at 1 k-point) on 16 vCPUs (AMD EPYC).", "HSE06+SOC single point with band energies (9 atoms, 3×3×3 k-mesh, bands at 2 k-points): 2.5 min on 16 vCPUs (AMD EPYC).", "Together these used 59 vCPU-minutes."]}}